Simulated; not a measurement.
{"formula": "Na2DyPuO6", "space_group": "R3", "property": "relaxed structure and formation energy", "method": {"name": "r²SCAN", "program": "our DFT code", "known_error": "On compounds of Pa to Cm in our tests, with or without rVV10, it missed over 50 measured formation enthalpies by 0.07 to 0.08 eV per atom and 147 volumes by 2.2% on average."}, "notes": ["A learned potential took the relaxation's first steps, and DFT finished it. No distortion of lower symmetry was looked for, except any that an order of spins or orbitals brings, so the crystal may be unstable against one.", "The values with spin–orbit coupling rest on a further run, with no atom moved and the spins started along c. All the others leave it out.", "The hull is built from a list of measured and predicted phases of these elements, in the same method. Most of those were relaxed by a learned potential and then loosely by DFT, which in a few left the potential's cell as it was.", "The density takes Pu's mass number as 244.", "A label such as Na1 counts that element's sites, in the structure's order.", "Our list of phases has no other structure of this formula, so none was compared.", "Dy is calculated as trivalent, with its 4f electrons held in the core, so their moment and levels are left out. Its PAW file is pslibrary's, regenerated with an added f projector that was set by agreement with VASP.", "Holding 4f in the core leaves false steps in formation energy from one lanthanide to the next. In our tests against measurement, and relative to La₂O₃, the sesquioxides in plain r²SCAN are bound too weakly by 0.4 eV for each Pr, 0.25 for Nd and 0.1 for Sm, and too strongly by up to 0.1 for Tb to Er and 0.2 for Tm. Gd's and Lu's, with 4f in the valence, are 0.15 and 0.2 too weak on that scale. The steps are smaller in alloys. The energy above the hull mostly cancels these steps. A frozen 4f shell overstates the lanthanides' contraction. In our r²SCAN tests against measured cells, insulators' volumes were typically 2% too large with Pr or Nd and 1 to 2% too small with Dy to Tm, against 0.5% too large with Y, La or Lu.", "A partly filled 5f shell has several states in r²SCAN, and a calculation can end in one that is up to 0.1 eV per atom above the lowest, with another gap and another ranking of the magnetic orders.", "The moments on plutonium are the spins alone, without the orbital moment, which opposes the spin and is usually as large or larger. The real moments on plutonium, and their order, may be quite different, or they may vanish.", "Plutonium has no stable isotope, so this crystal is radioactive.", "Its gap is called direct or indirect in the zone of the magnetic cell, which is twice as large as the crystal's primitive cell and folds its bands. r²SCAN puts the filled 5f levels of plutonium too high and the empty ones too low, so the real gap may be much wider than r²SCAN's, as it was by 1.5 to 2 eV in our tests of three dioxides.", "The formation energy isn't corrected for spin–orbit coupling.", "With spin–orbit coupling a gap in r²SCAN is usually too narrow, so it needn't be nearer the real one than the gap without.", "Its values with spin–orbit coupling are our DFT code's without it, plus the changes that VASP finds in r²SCAN, since our DFT code can't add it with our PAW files that hold 4f electrons in the core.", "r²SCAN can choose the wrong magnetic order, or give one to a crystal that really has none."], "values": {"formation_energy_eV_per_atom": -2.679, "energy_above_hull_meV_per_atom": 35, "band_gap_eV": 2.13, "gap_is_direct": false, "least_direct_gap_eV": 2.2, "density_g_per_cm3": 6.62, "volume_Å3_per_atom": 13.76, "magnetic_order_without_4f_moments": "antiferromagnetic", "kind_of_order_is_decided_in_this_method": true, "net_moment_without_4f_moments_μB_per_formula_unit": 0.0, "band_gap_with_spin_orbit_eV": 1.66, "dimensions_of_bonding": 3, "is_polar": true, "nearest_neighbours_Å": {"Pu–O": 2.0, "Dy–O": 2.23, "Na–O": 2.34}, "neighbours": {"Na1": "6 O (3 at 2.36 and 3 at 2.68 Å)", "Na2": "6 O (3 at 2.34 and 3 at 2.70 Å)", "Dy": "6 O (3 at 2.23 and 3 at 2.26 Å) [DyO₆ octahedron]", "Pu": "6 O at 2.00 Å [PuO₆ octahedron]", "O1": "1 Pu at 2.00 Å, 1 Dy at 2.26 Å and 2 Na at 2.36 and 2.70 Å", "O2": "1 Pu at 2.00 Å, 1 Dy at 2.23 Å and 2 Na at 2.34 and 2.68 Å"}, "shortest_distances_of_other_pairs_Å": {"Na–Pu": 3.33, "Na–Dy": 3.34}, "lowest_mixture_of_other_formulas": [{"formula": "Na2PuO4", "space_group": "Pbam", "share_of_atoms": 0.506, "formation_energy_eV_per_atom": -2.465, "structure_is_by_analogy": true}, {"formula": "Dy6PuO12", "space_group": "R-3", "share_of_atoms": 0.317, "formation_energy_eV_per_atom": -3.722, "structure_is_from": "Alexandria"}, {"formula": "Na5PuO6", "space_group": "C2/m", "share_of_atoms": 0.133, "formation_energy_eV_per_atom": -2.166, "structure_is_by_analogy": true}, {"formula": "O2", "space_group": "C2/m", "share_of_atoms": 0.044, "formation_energy_eV_per_atom": -0.028, "structure_is_from": "the Materials Project"}], "energy_above_that_mixture_meV_per_atom": 35}, "structure": {"cell": {"a": 5.74, "c": 14.467}, "sites": [["Na", "3a", 0, 0, 0], ["Na", "3a", 0, 0, 0.5015], ["Dy", "3a", 0, 0, 0.7326], ["Pu", "3a", 0, 0, 0.2299], ["O", "9b", 0.0162, 0.4138, 0.973], ["O", "9b", 0.0843, 0.7223, 0.8148]], "relaxed_in": "r²SCAN", "before_relaxation": {"source": "a calculated one from the Alexandria database", "space_group": "R3", "cell": {"a": 5.81, "c": 14.594}, "sites": [["Na", "3a", 0, 0, 0], ["Na", "3a", 0, 0, 0.4978], ["Dy", "3a", 0, 0, 0.7352], ["Pu", "3a", 0, 0, 0.2333], ["O", "9b", 0.0177, 0.4177, 0.9772], ["O", "9b", 0.0873, 0.7273, 0.8186]]}}, "notes_on_the_results": {"notes": ["Through its 6 O, Na1 shares a face with 1 Pu, edges with 3 Dy, and corners with 6 Na (Na–O–Na 107 to 110°) and 3 Pu. Through its 6 O, Na2 shares a face with 1 Dy, edges with 3 Pu, and corners with 6 Na (Na–O–Na 107 to 110°) and 3 Dy. Through its 6 O, Dy shares a face with 1 Na, edges with 3 Na, and corners with 3 Na and 6 Pu. Through its 6 O, Pu shares a face with 1 Na, edges with 3 Na, and corners with 3 Na and 6 Dy.", "The formation energy is relative to bcc Na, hcp Dy (taken without spin, though weak 5d moments would lower that metal by about 20 meV per atom in r²SCAN with 4f frozen), distorted δ-Pu (not its usual form, antiferromagnetic in r²SCAN, unlike the real metal) and O₂ molecules.", "In VASP's r²SCAN, the gap with spin–orbit coupling is 1.68 eV, against 2.16 eV without it. Its band edges weren't searched for again with spin–orbit coupling, so its gap with that may be too wide."]}, "run_times": {"relaxation_and_ground_state": ["The learned potential PET-OMat, first guess at the structure, which DFT may not use (10 atoms): 9 s on 4 vCPUs (AMD EPYC).", "Our DFT code, r²SCAN single point, 5 runs: from 6 s (10 atoms, 50 k-points, light settings) to 29 s (10 atoms, 4×4×4 k-mesh, spin-polarised) on 4 vCPUs (Intel Xeon), summing to 92 s.", "Our DFT code, r²SCAN single point, 9 runs (spin-polarised): from 9 s (10 atoms, 4×4×4 k-mesh) to 44 s (20 atoms, 196 k-points) on 16 vCPUs, summing to 3.4 min.", "Our DFT code, r²SCAN relaxation (10 atoms, 4×4×4 k-mesh, spin-polarised, 10 steps): 3.0 min on 4 vCPUs (Intel Xeon).", "Our DFT code, r²SCAN single point with band energies, 3 runs (20 atoms, 196 k-points, spin-polarised): from 55 s (bands at 30 k-points) to 87 s (bands at 38 k-points) on 16 vCPUs, summing to 3.5 min."]}}